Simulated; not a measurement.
{"formula": "BaCa3Al8", "space_group": "P3m1", "property": "orbital make-up of the electronic states", "method": {"name": "r²SCAN, with Löwdin's projections of the states", "program": "our DFT code", "known_error": "In our tests on 61 crystals, our DFT code and VASP agreed within 0.05 eV on a centre and 1 point on a share nine times in ten, but another choice of orbitals often changes a share by 10 to 60% of itself, and typically moves a centre by 0.1 eV, or by 0.3 for an early metal's d and 0.7 for a metal's p."}, "notes": ["Our DFT code projects the states on free atoms' orbitals, made orthogonal by Löwdin's method, and our own script averages over energy, so counts and shares are approximate.", "A shell's centre is the mean energy of the middle 80% of its filled states, over all its element's atoms, and its marks are the means around their 10% and 90% points. Its count includes its share of the bonds, so a formally empty shell has one too.", "Energies are from the Fermi level, and states are counted down to −17 eV. A shell may have gaps between its marks, so its centre is a mean and needn't be a level. Weight in a distant band can pull a mark far out, and the centre too.", "Densities of states are of both spins, and are converged to about 5%, except beside narrow peaks and in dips. Those at the Fermi level are averaged over about 0.1 eV, so beside a steep edge they take in its tail.", "The rest of the states lies in shells that aren't named, such as most elements' outer s, or in no orbital, as between the atoms. Most metals' empty p shells aren't projected on, so their neighbours' counts and shares take in part of that weight.", "The empty d shells of Ba and Ca are projected on for the shares, and not for the counts.", "The d shells of Ba and Ca are wide enough to take in part of the neighbours' states, so their weight at the Fermi level can be too high.", "These states are calculated without spin–orbit coupling, which would split Ba 5p."], "caution": "The crystal's structure or ground state is in some doubt; see the notes after the results.", "structure": {"cell": {"a": 5.747, "c": 9.429}, "sites": [["Ba", "1a", 0, 0, 0], ["Ca", "1a", 0, 0, 0.368], ["Ca", "1b", "1/3", "2/3", 0.5017], ["Ca", "1b", "1/3", "2/3", 0.8648], ["Al", "1c", "2/3", "1/3", 0.4398], ["Al", "1c", "2/3", "1/3", 0.9345], ["Al", "3d", 0.4973, 0.5027, 0.1943], ["Al", "3d", 0.8347, 0.1653, 0.677]], "relaxed_in": "r²SCAN", "starting_structure": "a calculated one from the Alexandria database"}, "values": {"filled_shells": {"Ba 5p": {"electrons_per_atom": 5.9, "centre_eV": -13.44, "lower_mark_eV": -13.5, "upper_mark_eV": -11.6}, "Al 3p": {"electrons_per_atom": 2.5, "centre_eV": -2.72, "lower_mark_eV": -6.7, "upper_mark_eV": -0.6}}, "states_at_the_fermi_level_per_eV_per_atom": 0.46, "mean_states_per_eV_per_atom_in_ranges_from_the_fermi_level": {"−1.5 to 0 eV": 0.5, "−0.3 to 0 eV": 0.45, "0 to 0.3 eV": 0.47, "0 to 1.5 eV": 0.4}, "shares_at_the_fermi_level_percent": {"Al 3p": 52, "Ca 3d": 22, "Ba 5d": 9, "the rest": 16}, "states_at_the_fermi_level_per_eV_per_atom_of_its_element": {"Ba 5d": 0.51, "Ca 3d": 0.41, "Al 3p": 0.36}}, "ground_state": {"method": "r²SCAN", "program": "our DFT code", "energy_above_hull_meV_per_atom": 59, "magnetic_order": "none"}, "notes_on_the_results": {"notes": ["Within 1.5 eV of the Fermi level the density of states, per eV and atom and averaged over about 0.1 eV, is highest (0.61) at −1.35 eV. It stays above half of that from −2.88 to +0.88 eV, which reaches beyond those 1.5 eV. Within 1.5 eV of the Fermi level it is lowest (0.26) at +0.95 eV.", "The remaining notes are on the crystal's structure and ground state.", "Another structure of this formula, one from Alexandria in space group R3m, lies 14 meV per atom below the crystal."]}, "run_times": {"this_property": ["Our DFT code, r²SCAN single point with density of states, 2 runs (12 atoms, 196 k-points, 1,183-point k-mesh for the density of states): 45 to 46 s each on 16 vCPUs (Intel Xeon).", "Of these, the runs added for the analysis of the shells (methods run: r²SCAN) used 12 vCPU-minutes.", "Of these, the runs added for the analysis of the Fermi level (methods run: r²SCAN) used 12 vCPU-minutes.", "A calculation may also rest on runs that weren't added for it."]}}